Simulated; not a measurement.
{"material": "amorphous SiO₂/largely crystalline HfO₂ with an oxide layer of 75% Ba and 25% Lu", "family": "dipole layers between amorphous silica and largely crystalline hafnia", "design": {"dopant": "Ba", "codopant": "Lu", "share": 25}, "added_cations_1e14_per_cm2": {"Ba": 5.44, "Lu": 1.81}, "method": "Learned potentials made this structure. NEP89 quenched the two films, and PET-MAD relaxed them, and then, with every mass set to 25 u, melted the middle of the stack at 5000 K, held it at 3200 K for 4.5 ps, cooled it to 1400 K in 9 ps and then to 100 K, and relaxed it. r²SCAN at 500 eV (PAW, Γ point, dipole correction) then relaxed it for up to 12 steps, towards 0.12 eV/Å. Atoms tagged 0 stayed where the potentials put them, and those tagged 2 moved as one body. The undoped stacks' and crystalline oxides' values were calculated beforehand in the DFT code, with the same PAW files. A threshold shift is the vacuum step of a blank, which is the same stack with a layer of HfO₂, less this stack's.", "check_against_measurements": "This method missed its check: for six elements, differences between mean shifts were 0.32 V off, where 0.25 was allowed and predicting no change gives 0.44. That supports a large change's direction, and not its size. The other quantities are unchecked. No measured shift was compared for Ba. No measured shift was compared for Lu.", "limits": "There is no silicon channel, gate metal or fixed charge, and the layer was put at the interface by hand. The potentials have no explicit long-range electrostatics. PET-MAD's energies favour large dipoles more than r²SCAN's do, so it probably exaggerates differences between layers. The slab's free faces can set its gap. The melt's height is fixed by an assumed volume for each oxide, which the added thickness mostly repeats.", "note": "This is one small glass. Its step scatters from glass to glass by 0.6 to 1.2 V, depending on the layer, so only the mean of many is a prediction. A state's shares are as the DFT code divides it among the atoms, and another division would give other shares.", "zero_of_the_shifts": "The blank only adds HfO₂ to HfO₂, which should shift nothing, yet its vacuum step lies 0.26 ± 0.05 V from that of the stack with no layer, for an unknown cause. So the zero of these shifts is unsure by about that much, and those from the blank were mostly more negative than the measured ones.", "threshold_shift_of_all_cells_V": {"mean": -1.091, "standard_error": 0.083, "cells": 128, "mean_from_the_stack_with_no_layer": -0.827}, "r2SCAN": {"vacuum_step_hafnia_less_silica_eV": 0.852, "slab_gap_eV": 3.092, "highest_filled_state_shares": {"Si": 0.0, "O": 0.95, "Hf": 0.05, "Ba": 0.0, "Lu": 0.0}, "lowest_empty_state_shares": {"Si": 0.18, "O": 0.66, "Hf": 0.0, "Ba": 0.15, "Lu": 0.0}, "threshold_shift_V": -2.944, "largest_force_left_eV_per_angstrom": 0.099, "dopants": {"Ba": {"effective_coordination_number": 4.83, "oxygen_bond_angstrom": 2.648, "share_of_its_oxygens_on_Si": 0.59, "share_of_its_oxygens_on_Hf": 0.36}, "Lu": {"effective_coordination_number": 5.54, "oxygen_bond_angstrom": 2.2, "share_of_its_oxygens_on_Si": 0.18, "share_of_its_oxygens_on_Hf": 0.73}}, "Si_O_Si_bridges": 44, "oxygens_on_one_Si": 8, "O_O_bonds": 0}, "structure_from_the_learned_potentials": {"cell_angstrom": [10.5, 10.5, 30.0], "elements": "Si O Si Si Si O O O O Si O O Si O O O O O Si O O Si O O Si Si O Si O Si O O O O Si O O Si O Si O O O Si Si O Si Si Si O Si O O O Si O O O O O O O O Si O O O O O Si O O O Hf Hf Hf Hf Hf Hf O Hf O Hf O O O O O Hf Hf O O O O Hf O O O Hf O O O O O Hf O O O O Hf Hf Hf Hf O O O O O O O O Hf O Hf O O O Hf O O O O Hf O O O O Hf O Hf O O Hf O O O O O Ba Ba O O O Ba Ba Ba Ba O O Lu Lu", "tags": "11110110001110111110001100100110001001000111100100111100011001000011011112122121111121212221122221111212121121221211221111211221112211222222122211111111111111111", "positions_angstrom": [[9.453, 8.508, 11.959], [8.981, 10.021, 12.006], [6.686, 7.595, 12.047], [2.173, 7.065, 9.642], [8.864, 7.868, 6.57], [10.085, 1.979, 12.536], [1.236, 5.791, 10.049], [5.533, 2.681, 6.907], [7.373, 4.471, 6.267], [2.384, 2.802, 9.123], [3.15, 9.361, 12.934], [9.461, 4.196, 10.491], [5.135, 4.84, 11.898], [10.433, 10.126, 8.798], [4.464, 9.958, 10.676], [8.923, 1.269, 10.059], [9.437, 7.892, 10.443], [3.291, 1.723, 9.937], [8.095, 7.444, 9.613], [9.747, 3.645, 5.618], [7.304, 3.575, 8.711], [9.928, 2.061, 5.998], [6.12, 6.113, 12.437], [0.461, 8.395, 12.604], [4.35, 5.27, 9.027], [6.373, 3.944, 7.417], [1.414, 0.134, 11.417], [0.784, 9.171, 7.786], [3.167, 4.187, 8.908], [3.82, 2.918, 16.11], [0.64, 4.652, 12.409], [6.188, 0.344, 5.888], [8.029, 0.079, 7.734], [1.421, 7.861, 8.471], [0.562, 4.511, 10.825], [2.064, 2.247, 7.659], [4.922, 0.519, 8.241], [6.087, 1.895, 11.997], [10.311, 8.581, 6.649], [8.949, 4.845, 6.4], [3.718, 6.763, 9.106], [2.348, 7.99, 10.961], [8.215, 7.659, 12.724], [8.51, 4.535, 9.233], [4.614, 0.811, 9.772], [1.906, 10.106, 7.102], [2.13, 1.106, 6.526], [9.08, 1.111, 11.688], [5.07, 1.144, 6.741], [5.334, 5.141, 7.758], [4.6, 9.821, 12.292], [5.702, 8.696, 12.754], [5.822, 1.671, 10.426], [7.805, 5.881, 9.757], [7.746, 10.481, 6.128], [3.649, 1.097, 5.942], [9.071, 6.394, 5.895], [5.282, 4.931, 10.296], [5.896, 3.456, 12.42], [9.815, 1.931, 7.627], [0.899, 1.515, 5.527], [5.098, 0.818, 12.792], [9.45, 4.824, 7.957], [9.256, 0.728, 8.566], [8.181, 7.773, 8.055], [7.981, 8.925, 5.688], [3.633, 4.825, 12.318], [7.624, 1.629, 12.341], [8.751, 1.072, 5.411], [1.788, 9.214, 11.889], [6.842, 8.043, 10.494], [1.228, 3.148, 10.192], [8.597, 8.28, 16.98], [7.082, 9.162, 24.16], [5.144, 7.765, 18.697], [8.832, 6.578, 23.061], [5.329, 1.327, 23.059], [3.476, 5.091, 20.533], [5.33, 6.576, 23.062], [5.519, 5.963, 17.442], [7.299, 5.186, 20.412], [8.832, 1.07, 20.921], [7.019, 4.254, 17.242], [1.786, 3.944, 20.621], [1.828, 10.457, 24.53], [10.467, 3.621, 18.882], [0.085, 5.17, 22.582], [2.791, 7.173, 15.928], [0.081, 9.165, 24.161], [1.83, 6.577, 23.066], [0.077, 10.419, 22.577], [1.846, 1.107, 20.876], [1.797, 6.402, 20.996], [3.578, 10.414, 22.575], [0.081, 3.913, 24.163], [7.082, 2.44, 22.771], [1.828, 2.763, 24.586], [5.388, 6.027, 20.784], [8.905, 2.41, 19.264], [5.47, 8.862, 17.082], [8.871, 6.404, 20.901], [8.832, 8.014, 24.588], [7.581, 4.844, 15.481], [5.33, 10.455, 24.531], [7.065, 9.888, 20.496], [0.082, 7.695, 22.771], [8.221, 2.631, 17.325], [7.984, 5.621, 18.491], [8.828, 10.456, 24.535], [3.478, 10.232, 20.427], [8.832, 1.327, 23.06], [3.581, 9.163, 24.159], [0.071, 10.291, 20.384], [1.83, 8.017, 24.589], [5.251, 1.096, 20.923], [6.766, 3.474, 19.353], [7.082, 10.413, 22.575], [3.58, 7.689, 22.773], [5.165, 9.043, 20.472], [1.783, 9.09, 20.837], [0.211, 6.364, 18.9], [5.299, 2.036, 19.115], [0.08, 2.447, 22.768], [0.043, 4.973, 20.4], [0.268, 8.91, 18.746], [7.081, 7.69, 22.772], [8.827, 5.205, 24.532], [1.728, 7.688, 19.405], [8.922, 9.069, 20.411], [3.326, 6.339, 18.929], [5.33, 2.763, 24.585], [3.577, 5.162, 22.579], [9.015, 7.633, 18.789], [8.83, 3.844, 20.769], [7.078, 5.164, 22.577], [3.58, 2.44, 22.772], [5.328, 5.204, 24.535], [3.579, 3.912, 24.162], [8.832, 2.764, 24.588], [1.828, 1.329, 23.057], [3.593, 0.95, 18.747], [5.331, 8.014, 24.586], [7.081, 3.911, 24.16], [1.83, 5.206, 24.542], [10.473, 1.1, 18.858], [4.071, 3.494, 19.602], [6.999, 0.69, 18.956], [3.959, 4.29, 15.222], [8.648, 4.05, 13.358], [3.116, 9.762, 16.415], [5.294, 2.766, 17.001], [2.678, 3.4, 17.21], [3.389, 1.621, 15.277], [2.285, 6.349, 13.681], [7.639, 0.1, 16.671], [6.811, 7.236, 15.534], [2.159, 2.226, 12.866], [3.304, 8.842, 18.781], [7.035, 8.08, 19.295], [1.835, 2.485, 19.07], [3.47, 5.525, 16.93]]}, "structure_after_r2SCAN": {"cell_angstrom": [10.5, 10.5, 30.0], "elements": "Si O Si Si Si O O O O Si O O Si O O O O O Si O O Si O O Si Si O Si O Si O O O O Si O O Si O Si O O O Si Si O Si Si Si O Si O O O Si O O O O O O O O Si O O O O O Si O O O Hf Hf Hf Hf Hf Hf O Hf O Hf O O O O O Hf Hf O O O O Hf O O O Hf O O O O O Hf O O O O Hf Hf Hf Hf O O O O O O O O Hf O Hf O O O Hf O O O O Hf O O O O Hf O Hf O O Hf O O O O O Ba Ba O O O Ba Ba Ba Ba O O Lu Lu", "tags": "11110110001110111110001100100110001001000111100100111100011001000011011112122121111121212221122221111212121121221211221111211221112211222222122211111111111111111", "positions_angstrom": [[9.407, 8.514, 11.965], [8.932, 10.024, 12.03], [6.635, 7.619, 12.028], [2.165, 7.054, 9.643], [8.864, 7.868, 6.57], [10.052, 1.966, 12.551], [1.212, 5.788, 10.045], [5.533, 2.681, 6.907], [7.373, 4.471, 6.267], [2.384, 2.802, 9.123], [3.101, 9.386, 12.906], [9.434, 4.17, 10.478], [5.113, 4.838, 11.855], [10.433, 10.126, 8.798], [4.452, 9.973, 10.665], [8.891, 1.246, 10.057], [9.402, 7.927, 10.435], [3.288, 1.728, 9.932], [8.069, 7.457, 9.616], [9.747, 3.645, 5.618], [7.304, 3.575, 8.711], [9.928, 2.061, 5.998], [5.994, 6.168, 12.399], [0.42, 8.399, 12.593], [4.35, 5.27, 9.027], [6.373, 3.944, 7.417], [1.364, 0.112, 11.34], [0.784, 9.171, 7.786], [3.167, 4.187, 8.908], [3.288, 2.872, 15.975], [0.573, 4.637, 12.394], [6.188, 0.344, 5.888], [8.029, 0.079, 7.734], [1.421, 7.861, 8.471], [0.52, 4.501, 10.813], [2.064, 2.247, 7.659], [4.922, 0.519, 8.241], [6.068, 1.923, 11.99], [10.311, 8.581, 6.649], [8.949, 4.845, 6.4], [3.718, 6.763, 9.106], [2.329, 7.98, 10.957], [8.159, 7.661, 12.698], [8.5, 4.541, 9.235], [4.612, 0.822, 9.773], [1.906, 10.106, 7.102], [2.13, 1.106, 6.526], [9.046, 1.112, 11.699], [5.07, 1.144, 6.741], [5.334, 5.141, 7.758], [4.547, 9.855, 12.284], [5.666, 8.742, 12.732], [5.816, 1.693, 10.416], [7.803, 5.892, 9.745], [7.746, 10.481, 6.128], [3.649, 1.097, 5.942], [9.071, 6.394, 5.895], [5.322, 4.918, 10.258], [5.903, 3.486, 12.408], [9.815, 1.931, 7.627], [0.899, 1.515, 5.527], [5.049, 0.857, 12.77], [9.45, 4.824, 7.957], [9.256, 0.728, 8.566], [8.181, 7.773, 8.055], [7.981, 8.925, 5.688], [3.589, 4.76, 12.165], [7.588, 1.623, 12.363], [8.751, 1.072, 5.411], [1.743, 9.215, 11.864], [6.798, 8.051, 10.466], [1.202, 3.155, 10.154], [8.015, 8.392, 16.836], [6.479, 9.264, 24.018], [4.544, 7.812, 18.616], [8.229, 6.68, 22.919], [4.726, 1.429, 22.916], [2.866, 5.161, 20.401], [4.727, 6.678, 22.92], [4.932, 5.964, 17.3], [6.705, 5.268, 20.274], [8.217, 1.148, 20.764], [6.449, 4.334, 17.117], [1.188, 4.017, 20.483], [1.226, 10.559, 24.387], [9.872, 3.708, 18.732], [-0.518, 5.272, 22.439], [2.268, 7.1, 15.844], [-0.522, 9.267, 24.018], [1.227, 6.679, 22.923], [-0.526, 10.521, 22.434], [1.254, 1.186, 20.724], [1.198, 6.474, 20.854], [2.976, 10.516, 22.432], [-0.522, 4.015, 24.02], [6.479, 2.542, 22.628], [1.225, 2.865, 24.444], [4.788, 6.124, 20.589], [8.312, 2.49, 19.12], [4.832, 8.876, 16.96], [8.263, 6.488, 20.745], [8.229, 8.116, 24.446], [7.064, 4.921, 15.352], [4.727, 10.557, 24.389], [6.486, 9.98, 20.362], [-0.521, 7.797, 22.628], [7.652, 2.701, 17.152], [7.395, 5.716, 18.332], [8.226, 10.558, 24.393], [2.883, 10.305, 20.307], [8.229, 1.429, 22.918], [2.978, 9.265, 24.017], [-0.525, 10.373, 20.249], [1.227, 8.119, 24.447], [4.638, 1.209, 20.782], [6.176, 3.558, 19.192], [6.48, 10.515, 22.433], [2.977, 7.791, 22.631], [4.585, 9.134, 20.348], [1.177, 9.165, 20.709], [-0.398, 6.446, 18.768], [4.694, 2.115, 18.988], [-0.523, 2.549, 22.625], [-0.558, 5.05, 20.267], [-0.306, 9.0, 18.595], [6.479, 7.792, 22.629], [8.225, 5.307, 24.39], [1.121, 7.761, 19.283], [8.336, 9.149, 20.261], [2.709, 6.394, 18.788], [4.728, 2.865, 24.442], [2.974, 5.264, 22.437], [8.426, 7.732, 18.649], [8.23, 3.923, 20.62], [6.475, 5.266, 22.434], [2.977, 2.542, 22.629], [4.726, 5.306, 24.392], [2.976, 4.013, 24.02], [8.229, 2.866, 24.446], [1.225, 1.431, 22.915], [3.018, 0.999, 18.601], [4.728, 8.116, 24.443], [6.478, 4.013, 24.018], [1.227, 5.308, 24.399], [9.874, 1.176, 18.719], [3.46, 3.609, 19.38], [6.388, 0.775, 18.807], [3.327, 4.223, 15.035], [8.63, 3.976, 13.682], [2.461, 9.738, 16.344], [4.736, 2.836, 16.855], [2.08, 3.298, 17.017], [3.012, 1.524, 15.15], [2.211, 6.305, 13.562], [6.96, 0.198, 16.524], [6.241, 7.306, 15.481], [2.14, 2.292, 12.827], [2.723, 8.89, 18.687], [6.444, 8.175, 19.137], [1.229, 2.538, 18.947], [2.9, 5.462, 16.877]]}, "run_times": ["melt and quench of 2 cells with the learned potential PET-MAD, 64 runs (161 atoms): 1,954 to 5,116 s each on 4 vCPUs (AMD EPYC, Intel Xeon).", "r²SCAN relaxation, 128 runs (161 atoms): 110 to 1,022 s each on 16 vCPUs (AMD EPYC, Intel Xeon).", "HSE06 single point, 4 runs (161 atoms): 421 to 685 s each on 16 vCPUs (AMD EPYC, Intel Xeon)."]}